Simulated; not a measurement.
{"formula": "Sr2Ni3Ge2", "space_group": "Pmma", "property": "optical response and colour of a metal", "method": {"name": "r²SCAN", "program": "dft", "known_error": "In our tests on 21 metals, its reflectance near 633 nm missed the measured one by 4 percentage points in the median, but by 19 to 28 in copper, TiN and AuAl₂, and in an earlier test by 38 in VN."}, "notes": ["The spectrum is that of independent particles, without local fields or spin–orbit coupling. The free electrons' damping isn't calculated, but taken as 0.1 eV. The transitions between bands are smeared by 0.1 eV, and their lifetimes, which would smooth peaks and dips, are left out.", "A reflectance is a flat surface's at normal incidence, and the colour is that of its mirror reflection in daylight. They and ε are means over polarisations. The film is free-standing and has that mean ε, and the sunlight is AM1.5G. The sphere is far smaller than the wavelength, and a value for a range is a mean over photon energy.", "The lowest plasmon is taken as the first energy at which ε₁ rises through zero with an ε₂ under 2, or under 5 if that zero is sharp. The strongest peak of energy loss can lie far higher. Over 8 eV ε₁ often grazes zero, so the plasmon can be many eV wide, and another zero could have counted. Its energy hasn't been tested against measurement."], "structure": {"cell": {"a": 9.317, "b": 4.034, "c": 7.316}, "sites": [["Sr", "2a", 0, 0, 0], ["Sr", "2f", 0.25, 0.5, 0.3211], ["Ni", "2e", 0.25, 0, 0.6708], ["Ni", "4j", 0.0754, 0.5, 0.643], ["Ge", "2c", 0, 0, 0.5], ["Ge", "2f", 0.25, 0.5, 0.87]], "relaxed_in": "r²SCAN", "starting_structure": "a guess, made by putting other elements into another crystal's structure, and relaxing or resizing it with learned potentials"}, "values": {"unscreened_plasma_energy_of_free_electrons_eV": 2.67, "least_unscreened_plasma_energy_over_polarisations_eV": 0.92, "polarisation_of_plasmon_and_onset": "along b", "lowest_plasmon_eV": 13.26, "interband_onset_eV": null, "reflectance_percent": {"450 nm": 47, "550 nm": 50, "633 nm": 52, "650 nm": 54}, "permittivity_at_633_nm": {"ε1": -2.4, "ε2": 13}, "interband_ε2": {"0.5 eV": 54, "0.75 eV": 28, "1 eV": 23, "1.25 eV": 27, "1.5 eV": 22, "2 eV": 13, "3 eV": 6.8, "5 eV": 5.3}, "plasmonic_quality_−ε1/ε2_at_633_nm": 0.19, "colour_CIELAB": {"L*": 76, "a*": -1, "b*": 3, "C*": 3}, "sunlight_absorbed_by_an_opaque_piece_percent": 45, "daylight_through_a_10_nm_film_percent": 34, "width_of_hyperbolic_range_eV": 0.04, "absorption_of_a_small_sphere_in_water_um2_per_um3": {"400 to 700 nm": 26, "700 to 1350 nm": 5.7}, "mean_interband_ε2_from_800_to_2500_nm": 28}, "ground_state": {"method": "r²SCAN", "program": "dft", "energy_above_hull_meV_per_atom": 41, "magnetic_order": "none"}, "notes_on_the_results": {"notes": ["The free electrons' plasma energy is 2.67 eV (2.7 along a, 3.6 along b and 0.9 along c). The plasmon is given for light polarised along b, where the crystal conducts best. That polarisation's ε₁ first rises through zero at 3.83 eV, but with an ε₂ of 4.0 that is too damped to count as a plasmon. With such a loss a zero counts only if its width is under a fifth of its energy, and this one's width is 1.65 eV. The lowest zero that is sharp, or has little loss, is the plasmon at 13.26 eV.", "For light polarised along b, the ε₂ of the transitions between bands is already over 1 at 0.3 eV, the lowest energy that is looked at, so no onset is given. A clear window, in which it stays under 1 just above the plasmon, is looked for only where the plasmon lies under 5 eV.", "At 633 nm, by axis, ε is −2.1 + 11i along a, −6.5 + 11i along b and 1.4 + 16i along c. Depending on the polarisation, it reflects 48% along a, 59% along b and 49% along c, a contrast of 11 points.", "The absorption of a small sphere of it in water has no strong, clear peak between 0.5 and 5 eV, but rises to 64 μm² per μm³ by 5 eV. The sphere's plasmon needs ε₁ near −3.5 and a small ε₂.", "From 0.3 eV, the lowest energy that is looked at, to 1.59 eV, ε₁ is negative for one polarisation and positive for another, and that is the widest of several such stretches. But to count as hyperbolic it has to be larger in size than ε₂ in both, and no such range is 0.05 eV wide. Within that stretch it comes nearest at 0.72 eV, where ε is 2.1 + 31i along a, −48 + 47i along b and 21 + 18i along c."]}, "run_times": {"this_property": ["r²SCAN single point with independent-particle optics (14 atoms, 216 k-points, 108-point k-mesh for the optics, 234 bands, k·p interpolation between the k-points): 5.5 min on 4 vCPUs (Intel Xeon)."]}}